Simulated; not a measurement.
{"formula": "In4AsP3", "space_group": "P-43m", "property": "point defect", "of": {"defect": "interstitial H"}, "method": {"name": "HSE06 supercell at one k-point, with the atoms relaxed from where r²SCAN+rVV10 left them after a search in PBEsol, and corrected for its size, with r²SCAN+rVV10's changes of energy in a larger supercell of 96 atoms", "program": "VASP 6.6.1, with our DFT code for the band gap and the permittivities, and pydefect 0.10.1 for the correction", "known_error": "Hydrogen's levels were 0.09 eV from measured ones on average in eight semiconductors; those tests had no larger supercell and no relaxation in the hybrid."}, "notes": ["Charges from +3 to −1 were calculated, in a supercell of 48 atoms whose images lie 10.3 Å apart. There, at one mean-value k-point, away from Γ, VASP relaxed 21 defect structures with PBEsol, and then, with r²SCAN+rVV10, the best at each charge that the defect held. A relaxation stops, often at its first step in the second functional, once it is predicted to gain under 4 meV more in the first or 8 meV in the second, and that gain is counted. One that runs out of steps may have up to 50 meV left. The size correction (after Kumagai and Oba) uses a static permittivity of 13.1.", "Only its likeliest places were calculated, so a lower one may have been missed. Only the nearest neighbours are listed, so longer bonds may be left out.", "A shallow level's depth isn't the hybrid's own, since the model takes its mass and permittivity from the study in r²SCAN."], "caution": "The crystal's structure or ground state is in some doubt; see the notes after the results.", "values": {"host_band_gap_eV": 1.14, "stable_charges": [1, 0], "transition_levels": [{"charges": "+1/0", "above_valence_band_eV": 1.14, "below_conduction_band_eV": 0.0, "kind": "shallow donor"}]}, "structure": {"cell": {"a": 5.934}, "sites": [["In", "4e", 0.2539, 0.2539, 0.2539], ["As", "1a", 0, 0, 0], ["P", "3c", 0, 0.5, 0.5]], "relaxed_in": "r²SCAN+rVV10", "starting_structure": "an ordered model of a disordered alloy, made by putting other elements into a structure from the Materials Project or the Crystallography Open Database and relaxing it with the learned potential PET-OMat"}, "ground_state": {"method": "r²SCAN+rVV10", "program": "our DFT code", "energy_above_hull_meV_per_atom": 4, "magnetic_order": "none"}, "notes_on_the_results": {"notes": ["VASP then relaxed the perfect cell and three of the defect's structures in HSE06, on the same lattice but without dispersion forces. The perfect cell's atoms hardly moved. The valence-band top is the perfect cell's highest level, moved by r²SCAN's step from its k-point to the true top, and the gap of 1.1 eV is HSE06's by our DFT code.", "With r²SCAN+rVV10, VASP also relaxed the states that are stable or nearly so in a larger supercell, of 96 atoms whose images lie 14.5 Å apart, and corrected them likewise. That changed their energies by −0.04 eV at +1, −0.02 eV at 0 and −0.05 eV at −1. HSE06 wasn't run in that cell, and its energies at those charges are given the same changes.", "As the Fermi level rises through the gap, the defect's charge goes from +1 to 0. (+1/0) is shallow: no deeper state of its electron was found, and a hydrogen-like model with a calculated band mass of 0.083 free-electron masses binds it by under 0.01 eV. No negative state was found to be stable in the gap (though the crossing (+1/−1) lies only 0.04 eV inside the conduction band).", "Counting from the valence-band top, the study from r²SCAN+rVV10's energies, in the same gap, has (+1/−1) at 1.04 eV.", "At a charge of +1, it has 1 P at 1.44 Å.", "At a charge of −1 it can rearrange, but the best such structure that was found misses being stable by 0.08 eV where it comes nearest: it has 4 In at 2.15 to 2.58 Å.", "The defect's own relaxation in HSE06 gained 0.01 eV at +1, 0.02 eV at 0 and 0.00 eV at −1.", "From H₂ gas at 1000 K and 1 bar, whatever else that would form, H⁺ costs 0.83 eV with the Fermi level at the valence-band top.", "The remaining notes are on the crystal's structure and ground state.", "At its size, the gap in r²SCAN+rVV10 is typically 20 to 40% too narrow, by our tests, and can be under half the real one."]}, "run_times": {"this_property": ["Our DFT code, r²SCAN single point, 2 runs (8 atoms): 5 s (54 k-points) and 9 s (256 k-points) on 4 vCPUs (AMD EPYC).", "Our DFT code, r²SCAN single point with band energies, 3 runs (8 atoms): from 7 s (108 k-points, bands at 3 k-points) to 14 s (108 k-points, bands at 51 k-points) on 4 vCPUs (AMD EPYC), summing to 28 s.", "Our DFT code, HSE06 single point (8 atoms, 5×5×5 k-mesh): 20 s on 16 vCPUs (AMD EPYC).", "Our DFT code, r²SCAN DFPT Γ-point phonons, permittivity and Born charges with their ground state (8 atoms, 108 k-points, 108-point k-mesh for the density and further k-points of its own for the field's response): 34 s on 16 vCPUs (AMD EPYC).", "pydefect, finite-size charge corrections, 25 runs: 2 to 4 s each on 4 vCPUs, summing to 61 s.", "Its runs, timed or not, include those on the perfect crystal, and the semilocal search for the defect's structures."]}}